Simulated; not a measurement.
{"series": "A molecule breaks one of a surface atom's bonds (the etchant: H₂O; the proton's relay: H₂O; the surface: Si₀.₅Ge₀.₅(100)-(2×1), with one H on each dimer atom; the site: 2; the atom's end groups at first: (OH); the kind of bond: one to the solid; the earlier steps' gas: H₂O)", "what_changes": "the number of earlier steps on that atom, and where an atom has unlike bonds the one that breaks", "about": "These values are gathered from the members' own records, and the series may have further members that aren't given here. A pair of members is compared in the methods that have both. The methods disagree on it if two put it in opposite orders, each by more than any stated margin, and it's otherwise too close to tell if one is within that margin. Signs are counted likewise. A percentage is null where the mean size is within the margin. Agreement between methods doesn't show that they're right.", "quantities": [{"quantity": "the barrier from the lowest earlier minimum on the surface to the saddle, in eV", "methods_and_checks": ["Plane-wave PAW DFT on slabs in VASP 6.6.1, with no zero-point terms. A learned potential proposed the structures, r²SCAN+rVV10 converged them, and any other method is a single point on those. Where 17 saddles from the same search were set against experiments, mostly for small molecules on silicon and metals, r²SCAN+rVV10's energy from the gas was off by 0.38 eV on average (70% of their mean size), and too low in 16. Against seven measured activation energies of eliminations from silanes, halodisilanes and germanes in the gas, r²SCAN+rVV10 with zero-point terms was off by 0.18 eV on average (8%), and missed our mark on the changes between like reactions (0.28 eV off, or about 100% of their mean size). On those molecules ωB97M-V (7%) and CCSD(T) (5%) met our marks. The highest step of one atom's removal didn't predict the measured activation energies of eight whole etches of Si and SiO₂, and missed our mark. Three of those, all by halogens or their atoms, had a stage for which no path to a stable product was found, and the other five were off by 0.8 eV on average (about 80%). These checks, and any counts of repeated searches, are from calculations in our DFT code, another code. The quickest 26 of 28 steps that were searched afresh in both codes had the same sort of outcome, though in one a search found only a part of the path. Their r²SCAN+rVV10 barriers and other energies differed by a mean 0.018 eV (under 2%), and by at most 0.05 eV but for two reaction energies (0.13 and 0.28 eV), whose searches probably found different products. The other 2 weren't compared. RPBE has no dispersion term, so can put a state that dispersion binds, as it does a large adsorbed molecule, far too high. The methods' agreement is therefore also counted without it. A value “on a cluster” is a hybrid's on the slab, corrected to the named method on a cluster that is cut from it, and so isn't independent of that hybrid's."], "members": [{"member": "0, (*Ge)(*GeH)(*Si)Si(OH), bond to *Ge (a back bond)", "note": "Its own record lists a doubt.", "r²SCAN+rVV10": 1.51, "HSE06-D3(BJ)": 1.68, "rev-vdW-DF2": 1.47, "RPBE": 1.76, "ωB97M-V on a cluster": 1.7}, {"member": "0, (*Ge)(*GeH)(*Si)Si(OH), bond to *GeH (a dimer bond)", "note": "Its own record lists a doubt. Its saddle is very loose, or another motion's.", "r²SCAN+rVV10": 0.95, "HSE06-D3(BJ)": 1.03, "rev-vdW-DF2": 0.91, "RPBE": 1.39, "ωB97M-V on a cluster": 1.0}, {"member": "0, (*Ge)(*GeH)(*Si)Si(OH), bond to *Si (a back bond)", "note": "Its own record lists a doubt.", "r²SCAN+rVV10": 1.54, "HSE06-D3(BJ)": 1.62, "rev-vdW-DF2": 1.47, "RPBE": 1.74, "ωB97M-V on a cluster": 1.68}, {"member": "1, (*Ge)(*Si)Si(OH)₂, bond to *Ge (a back bond)", "note": "Its own record lists a doubt.", "r²SCAN+rVV10": 1.2, "HSE06-D3(BJ)": 1.35, "rev-vdW-DF2": 1.26, "RPBE": 1.64, "ωB97M-V on a cluster": 1.3}, {"member": "1, (*Ge)(*Si)Si(OH)₂, bond to *Si (a back bond)", "note": "Other bonds changed too, so its value isn't this step's. On its path the second molecule reacts by itself, and relays no proton, and the first only takes its place afterwards."}, {"member": "2, (*Si)Si(OH)₃, bond to *Si (a back bond)", "note": "Its own record lists a doubt. Earlier steps left its group in a pit, and the value includes the relief of any strain there.", "r²SCAN+rVV10": 1.02, "CCSD(T) on a cluster": 1.15, "HSE06-D3(BJ)": 1.06, "rev-vdW-DF2": 1.04, "RPBE": 1.03, "ωB97M-V on a cluster": 1.03}], "agreement": {"margin": 0.03, "all methods but RPBE and ωB97M-V on a cluster and CCSD(T) on a cluster": {"on_each_member's_sign": {"agree": 5, "disagree": 0}, "on_each_pair's_order": {"agree": 8, "disagree": 0, "too_close_to_tell": 2}}, "all methods": {"on_each_member's_sign": {"agree": 5, "disagree": 0}, "on_each_pair's_order": {"agree": 8, "disagree": 1, "too_close_to_tell": 1}}, "HSE06-D3(BJ) against r²SCAN+rVV10": {"on_each_member's_sign": {"agree": 5, "disagree": 0}, "on_each_pair's_order": {"agree": 8, "disagree": 0, "too_close_to_tell": 2}, "mean_difference": 0.104, "mean_absolute_difference_as_percent_of_the_mean_size": 8.4, "mean_absolute_difference_in_changes_between_members_as_percent_of_their_mean_size": 19.8}, "rev-vdW-DF2 against r²SCAN+rVV10": {"on_each_member's_sign": {"agree": 5, "disagree": 0}, "on_each_pair's_order": {"agree": 9, "disagree": 0, "too_close_to_tell": 1}, "mean_difference": -0.014, "mean_absolute_difference_as_percent_of_the_mean_size": 3.7, "mean_absolute_difference_in_changes_between_members_as_percent_of_their_mean_size": 19.2}, "RPBE against r²SCAN+rVV10": {"on_each_member's_sign": {"agree": 5, "disagree": 0}, "on_each_pair's_order": {"agree": 8, "disagree": 1, "too_close_to_tell": 1}, "mean_difference": 0.268, "mean_absolute_difference_as_percent_of_the_mean_size": 21.5, "mean_absolute_difference_in_changes_between_members_as_percent_of_their_mean_size": 65.9}, "ωB97M-V on a cluster against r²SCAN+rVV10": {"on_each_member's_sign": {"agree": 5, "disagree": 0}, "on_each_pair's_order": {"agree": 8, "disagree": 0, "too_close_to_tell": 2}, "mean_difference": 0.098, "mean_absolute_difference_as_percent_of_the_mean_size": 7.9, "mean_absolute_difference_in_changes_between_members_as_percent_of_their_mean_size": 26.9}}}, {"quantity": "the largest rise on the whole way from the reactants to the products, any desorption included, in eV", "methods_and_checks": ["Plane-wave PAW DFT on slabs in VASP 6.6.1, with no zero-point terms. A learned potential proposed the structures, r²SCAN+rVV10 converged them, and any other method is a single point on those. Where 17 saddles from the same search were set against experiments, mostly for small molecules on silicon and metals, r²SCAN+rVV10's energy from the gas was off by 0.38 eV on average (70% of their mean size), and too low in 16. Against seven measured activation energies of eliminations from silanes, halodisilanes and germanes in the gas, r²SCAN+rVV10 with zero-point terms was off by 0.18 eV on average (8%), and missed our mark on the changes between like reactions (0.28 eV off, or about 100% of their mean size). On those molecules ωB97M-V (7%) and CCSD(T) (5%) met our marks. The highest step of one atom's removal didn't predict the measured activation energies of eight whole etches of Si and SiO₂, and missed our mark. Three of those, all by halogens or their atoms, had a stage for which no path to a stable product was found, and the other five were off by 0.8 eV on average (about 80%). These checks, and any counts of repeated searches, are from calculations in our DFT code, another code. The quickest 26 of 28 steps that were searched afresh in both codes had the same sort of outcome, though in one a search found only a part of the path. Their r²SCAN+rVV10 barriers and other energies differed by a mean 0.018 eV (under 2%), and by at most 0.05 eV but for two reaction energies (0.13 and 0.28 eV), whose searches probably found different products. The other 2 weren't compared. RPBE has no dispersion term, so can put a state that dispersion binds, as it does a large adsorbed molecule, far too high. The methods' agreement is therefore also counted without it. A value “on a cluster” is a hybrid's on the slab, corrected to the named method on a cluster that is cut from it, and so isn't independent of that hybrid's."], "members": [{"member": "0, (*Ge)(*GeH)(*Si)Si(OH), bond to *Ge (a back bond)", "note": "Its own record lists a doubt.", "r²SCAN+rVV10": 1.51, "HSE06-D3(BJ)": 1.68, "rev-vdW-DF2": 1.47, "RPBE": 1.76, "ωB97M-V on a cluster": 1.7}, {"member": "0, (*Ge)(*GeH)(*Si)Si(OH), bond to *GeH (a dimer bond)", "note": "Its own record lists a doubt. Its saddle is very loose, or another motion's.", "r²SCAN+rVV10": 0.95, "HSE06-D3(BJ)": 1.03, "rev-vdW-DF2": 0.91, "RPBE": 1.39, "ωB97M-V on a cluster": 1.0}, {"member": "0, (*Ge)(*GeH)(*Si)Si(OH), bond to *Si (a back bond)", "note": "Its own record lists a doubt.", "r²SCAN+rVV10": 1.54, "HSE06-D3(BJ)": 1.62, "rev-vdW-DF2": 1.47, "RPBE": 1.74, "ωB97M-V on a cluster": 1.68}, {"member": "1, (*Ge)(*Si)Si(OH)₂, bond to *Ge (a back bond)", "note": "Its own record lists a doubt.", "r²SCAN+rVV10": 1.2, "HSE06-D3(BJ)": 1.35, "rev-vdW-DF2": 1.26, "RPBE": 1.64, "ωB97M-V on a cluster": 1.3}, {"member": "1, (*Ge)(*Si)Si(OH)₂, bond to *Si (a back bond)", "note": "Other bonds changed too, so its value isn't this step's. On its path the second molecule reacts by itself, and relays no proton, and the first only takes its place afterwards."}, {"member": "2, (*Si)Si(OH)₃, bond to *Si (a back bond)", "note": "Its own record lists a doubt. Earlier steps left its group in a pit, and the value includes the relief of any strain there.", "r²SCAN+rVV10": 1.02, "CCSD(T) on a cluster": 1.15, "HSE06-D3(BJ)": 1.06, "rev-vdW-DF2": 1.04, "RPBE": 1.03, "ωB97M-V on a cluster": 1.03}], "agreement": {"margin": 0.03, "all methods but RPBE and ωB97M-V on a cluster and CCSD(T) on a cluster": {"on_each_member's_sign": {"agree": 5, "disagree": 0}, "on_each_pair's_order": {"agree": 8, "disagree": 0, "too_close_to_tell": 2}}, "all methods": {"on_each_member's_sign": {"agree": 5, "disagree": 0}, "on_each_pair's_order": {"agree": 8, "disagree": 1, "too_close_to_tell": 1}}, "HSE06-D3(BJ) against r²SCAN+rVV10": {"on_each_member's_sign": {"agree": 5, "disagree": 0}, "on_each_pair's_order": {"agree": 8, "disagree": 0, "too_close_to_tell": 2}, "mean_difference": 0.104, "mean_absolute_difference_as_percent_of_the_mean_size": 8.4, "mean_absolute_difference_in_changes_between_members_as_percent_of_their_mean_size": 19.8}, "rev-vdW-DF2 against r²SCAN+rVV10": {"on_each_member's_sign": {"agree": 5, "disagree": 0}, "on_each_pair's_order": {"agree": 9, "disagree": 0, "too_close_to_tell": 1}, "mean_difference": -0.014, "mean_absolute_difference_as_percent_of_the_mean_size": 3.7, "mean_absolute_difference_in_changes_between_members_as_percent_of_their_mean_size": 19.2}, "RPBE against r²SCAN+rVV10": {"on_each_member's_sign": {"agree": 5, "disagree": 0}, "on_each_pair's_order": {"agree": 8, "disagree": 1, "too_close_to_tell": 1}, "mean_difference": 0.268, "mean_absolute_difference_as_percent_of_the_mean_size": 21.5, "mean_absolute_difference_in_changes_between_members_as_percent_of_their_mean_size": 65.9}, "ωB97M-V on a cluster against r²SCAN+rVV10": {"on_each_member's_sign": {"agree": 5, "disagree": 0}, "on_each_pair's_order": {"agree": 8, "disagree": 0, "too_close_to_tell": 2}, "mean_difference": 0.098, "mean_absolute_difference_as_percent_of_the_mean_size": 7.9, "mean_absolute_difference_in_changes_between_members_as_percent_of_their_mean_size": 26.9}}}, {"quantity": "the saddle's energy from the gas, in eV", "methods_and_checks": ["Plane-wave PAW DFT on slabs in VASP 6.6.1, with no zero-point terms. A learned potential proposed the structures, r²SCAN+rVV10 converged them, and any other method is a single point on those. Where 17 saddles from the same search were set against experiments, mostly for small molecules on silicon and metals, r²SCAN+rVV10's energy from the gas was off by 0.38 eV on average (70% of their mean size), and too low in 16. Against seven measured activation energies of eliminations from silanes, halodisilanes and germanes in the gas, r²SCAN+rVV10 with zero-point terms was off by 0.18 eV on average (8%), and missed our mark on the changes between like reactions (0.28 eV off, or about 100% of their mean size). On those molecules ωB97M-V (7%) and CCSD(T) (5%) met our marks. The highest step of one atom's removal didn't predict the measured activation energies of eight whole etches of Si and SiO₂, and missed our mark. Three of those, all by halogens or their atoms, had a stage for which no path to a stable product was found, and the other five were off by 0.8 eV on average (about 80%). These checks, and any counts of repeated searches, are from calculations in our DFT code, another code. The quickest 26 of 28 steps that were searched afresh in both codes had the same sort of outcome, though in one a search found only a part of the path. Their r²SCAN+rVV10 barriers and other energies differed by a mean 0.018 eV (under 2%), and by at most 0.05 eV but for two reaction energies (0.13 and 0.28 eV), whose searches probably found different products. The other 2 weren't compared. RPBE has no dispersion term, so can put a state that dispersion binds, as it does a large adsorbed molecule, far too high. The methods' agreement is therefore also counted without it. A value “on a cluster” is a hybrid's on the slab, corrected to the named method on a cluster that is cut from it, and so isn't independent of that hybrid's."], "members": [{"member": "0, (*Ge)(*GeH)(*Si)Si(OH), bond to *Ge (a back bond)", "note": "Its own record lists a doubt.", "r²SCAN+rVV10": 0.51, "HSE06-D3(BJ)": 0.78, "rev-vdW-DF2": 0.57, "RPBE": 1.54, "ωB97M-V on a cluster": 0.83}, {"member": "0, (*Ge)(*GeH)(*Si)Si(OH), bond to *GeH (a dimer bond)", "note": "Its own record lists a doubt. Its saddle is very loose, or another motion's.", "r²SCAN+rVV10": 0.02, "HSE06-D3(BJ)": 0.17, "rev-vdW-DF2": 0.06, "RPBE": 1.02, "ωB97M-V on a cluster": 0.16}, {"member": "0, (*Ge)(*GeH)(*Si)Si(OH), bond to *Si (a back bond)", "note": "Its own record lists a doubt.", "r²SCAN+rVV10": 0.54, "HSE06-D3(BJ)": 0.72, "rev-vdW-DF2": 0.57, "RPBE": 1.54, "ωB97M-V on a cluster": 0.8}, {"member": "1, (*Ge)(*Si)Si(OH)₂, bond to *Ge (a back bond)", "note": "Its own record lists a doubt.", "r²SCAN+rVV10": 0.1, "HSE06-D3(BJ)": 0.31, "rev-vdW-DF2": 0.22, "RPBE": 1.17, "ωB97M-V on a cluster": 0.32}, {"member": "1, (*Ge)(*Si)Si(OH)₂, bond to *Si (a back bond)", "note": "Other bonds changed too, so its value isn't this step's. On its path the second molecule reacts by itself, and relays no proton, and the first only takes its place afterwards."}, {"member": "2, (*Si)Si(OH)₃, bond to *Si (a back bond)", "note": "Its own record lists a doubt. Earlier steps left its group in a pit, and the value includes the relief of any strain there.", "r²SCAN+rVV10": -0.02, "CCSD(T) on a cluster": 0.28, "HSE06-D3(BJ)": 0.11, "rev-vdW-DF2": 0.06, "RPBE": 0.63, "ωB97M-V on a cluster": 0.12}], "agreement": {"margin": 0.03, "all methods but RPBE and ωB97M-V on a cluster and CCSD(T) on a cluster": {"on_each_member's_sign": {"agree": 3, "disagree": 0, "too_close_to_tell": 2}, "on_each_pair's_order": {"agree": 8, "disagree": 0, "too_close_to_tell": 2}}, "all methods": {"on_each_member's_sign": {"agree": 3, "disagree": 0, "too_close_to_tell": 2}, "on_each_pair's_order": {"agree": 8, "disagree": 0, "too_close_to_tell": 2}}, "HSE06-D3(BJ) against r²SCAN+rVV10": {"on_each_member's_sign": {"agree": 3, "disagree": 0, "too_close_to_tell": 2}, "on_each_pair's_order": {"agree": 9, "disagree": 0, "too_close_to_tell": 1}, "mean_difference": 0.188, "mean_absolute_difference_as_percent_of_the_mean_size": 79.0, "mean_absolute_difference_in_changes_between_members_as_percent_of_their_mean_size": 21.1}, "rev-vdW-DF2 against r²SCAN+rVV10": {"on_each_member's_sign": {"agree": 3, "disagree": 0, "too_close_to_tell": 2}, "on_each_pair's_order": {"agree": 8, "disagree": 0, "too_close_to_tell": 2}, "mean_difference": 0.066, "mean_absolute_difference_as_percent_of_the_mean_size": 27.7, "mean_absolute_difference_in_changes_between_members_as_percent_of_their_mean_size": 13.7}, "RPBE against r²SCAN+rVV10": {"on_each_member's_sign": {"agree": 3, "disagree": 0, "too_close_to_tell": 2}, "on_each_pair's_order": {"agree": 9, "disagree": 0, "too_close_to_tell": 1}, "mean_difference": 0.95, "mean_absolute_difference_as_percent_of_the_mean_size": 399.2, "mean_absolute_difference_in_changes_between_members_as_percent_of_their_mean_size": 54.0}, "ωB97M-V on a cluster against r²SCAN+rVV10": {"on_each_member's_sign": {"agree": 3, "disagree": 0, "too_close_to_tell": 2}, "on_each_pair's_order": {"agree": 9, "disagree": 0, "too_close_to_tell": 1}, "mean_difference": 0.216, "mean_absolute_difference_as_percent_of_the_mean_size": 90.8, "mean_absolute_difference_in_changes_between_members_as_percent_of_their_mean_size": 29.8}}}, {"quantity": "the adsorption energy, in eV", "methods_and_checks": ["Plane-wave PAW DFT on slabs in VASP 6.6.1, with no zero-point terms. A learned potential proposed the structures, r²SCAN+rVV10 converged them, and any other method is a single point on those. Where 17 saddles from the same search were set against experiments, mostly for small molecules on silicon and metals, r²SCAN+rVV10's energy from the gas was off by 0.38 eV on average (70% of their mean size), and too low in 16. Against seven measured activation energies of eliminations from silanes, halodisilanes and germanes in the gas, r²SCAN+rVV10 with zero-point terms was off by 0.18 eV on average (8%), and missed our mark on the changes between like reactions (0.28 eV off, or about 100% of their mean size). On those molecules ωB97M-V (7%) and CCSD(T) (5%) met our marks. The highest step of one atom's removal didn't predict the measured activation energies of eight whole etches of Si and SiO₂, and missed our mark. Three of those, all by halogens or their atoms, had a stage for which no path to a stable product was found, and the other five were off by 0.8 eV on average (about 80%). These checks, and any counts of repeated searches, are from calculations in our DFT code, another code. The quickest 26 of 28 steps that were searched afresh in both codes had the same sort of outcome, though in one a search found only a part of the path. Their r²SCAN+rVV10 barriers and other energies differed by a mean 0.018 eV (under 2%), and by at most 0.05 eV but for two reaction energies (0.13 and 0.28 eV), whose searches probably found different products. The other 2 weren't compared. RPBE has no dispersion term, so can put a state that dispersion binds, as it does a large adsorbed molecule, far too high. The methods' agreement is therefore also counted without it. A value “on a cluster” is a hybrid's on the slab, corrected to the named method on a cluster that is cut from it, and so isn't independent of that hybrid's."], "members": [{"member": "0, (*Ge)(*GeH)(*Si)Si(OH), bond to *Ge (a back bond)", "note": "Its own record lists a doubt.", "r²SCAN+rVV10": -1.0, "HSE06-D3(BJ)": -0.9, "rev-vdW-DF2": -0.9, "RPBE": -0.21, "ωB97M-V on a cluster": -0.87}, {"member": "0, (*Ge)(*GeH)(*Si)Si(OH), bond to *GeH (a dimer bond)", "note": "Its own record lists a doubt.", "r²SCAN+rVV10": -0.94, "HSE06-D3(BJ)": -0.86, "rev-vdW-DF2": -0.86, "RPBE": -0.37, "ωB97M-V on a cluster": -0.83}, {"member": "0, (*Ge)(*GeH)(*Si)Si(OH), bond to *Si (a back bond)", "note": "Its own record lists a doubt.", "r²SCAN+rVV10": -1.0, "HSE06-D3(BJ)": -0.9, "rev-vdW-DF2": -0.9, "RPBE": -0.21, "ωB97M-V on a cluster": -0.88}, {"member": "1, (*Ge)(*Si)Si(OH)₂, bond to *Ge (a back bond)", "note": "Its own record lists a doubt.", "r²SCAN+rVV10": -1.1, "HSE06-D3(BJ)": -1.04, "rev-vdW-DF2": -1.04, "RPBE": -0.47, "ωB97M-V on a cluster": -0.98}, {"member": "1, (*Ge)(*Si)Si(OH)₂, bond to *Si (a back bond)", "note": "Its own record lists a doubt. On its path the second molecule reacts by itself, and relays no proton, and the first only takes its place afterwards.", "r²SCAN+rVV10": -1.06, "HSE06-D3(BJ)": -1.0, "rev-vdW-DF2": -1.0, "RPBE": -0.43, "ωB97M-V on a cluster": -0.96}, {"member": "2, (*Si)Si(OH)₃, bond to *Si (a back bond)", "note": "Its own record lists a doubt. Earlier steps left its group in a pit, and the value includes the relief of any strain there.", "r²SCAN+rVV10": -1.04, "CCSD(T) on a cluster": -0.87, "HSE06-D3(BJ)": -0.95, "rev-vdW-DF2": -0.98, "RPBE": -0.4, "ωB97M-V on a cluster": -0.91}], "agreement": {"margin": 0.03, "all methods but RPBE and ωB97M-V on a cluster and CCSD(T) on a cluster": {"on_each_member's_sign": {"agree": 6, "disagree": 0}, "on_each_pair's_order": {"agree": 13, "disagree": 0, "too_close_to_tell": 2}}, "all methods": {"on_each_member's_sign": {"agree": 6, "disagree": 0}, "on_each_pair's_order": {"agree": 8, "disagree": 2, "too_close_to_tell": 5}}, "HSE06-D3(BJ) against r²SCAN+rVV10": {"on_each_member's_sign": {"agree": 6, "disagree": 0}, "on_each_pair's_order": {"agree": 13, "disagree": 0, "too_close_to_tell": 2}, "mean_difference": 0.0817, "mean_absolute_difference_as_percent_of_the_mean_size": 8.0, "mean_absolute_difference_in_changes_between_members_as_percent_of_their_mean_size": 32.4}, "rev-vdW-DF2 against r²SCAN+rVV10": {"on_each_member's_sign": {"agree": 6, "disagree": 0}, "on_each_pair's_order": {"agree": 13, "disagree": 0, "too_close_to_tell": 2}, "mean_difference": 0.0767, "mean_absolute_difference_as_percent_of_the_mean_size": 7.5, "mean_absolute_difference_in_changes_between_members_as_percent_of_their_mean_size": 33.3}, "RPBE against r²SCAN+rVV10": {"on_each_member's_sign": {"agree": 6, "disagree": 0}, "on_each_pair's_order": {"agree": 10, "disagree": 2, "too_close_to_tell": 3}, "mean_difference": 0.675, "mean_absolute_difference_as_percent_of_the_mean_size": 66.0, "mean_absolute_difference_in_changes_between_members_as_percent_of_their_mean_size": 155.9}, "ωB97M-V on a cluster against r²SCAN+rVV10": {"on_each_member's_sign": {"agree": 6, "disagree": 0}, "on_each_pair's_order": {"agree": 11, "disagree": 0, "too_close_to_tell": 4}, "mean_difference": 0.118, "mean_absolute_difference_as_percent_of_the_mean_size": 11.6, "mean_absolute_difference_in_changes_between_members_as_percent_of_their_mean_size": 20.6}}}, {"quantity": "the reaction energy, in eV", "methods_and_checks": ["Plane-wave PAW DFT on slabs in VASP 6.6.1, with no zero-point terms. A learned potential proposed the structures, r²SCAN+rVV10 converged them, and any other method is a single point on those. Where 17 saddles from the same search were set against experiments, mostly for small molecules on silicon and metals, r²SCAN+rVV10's energy from the gas was off by 0.38 eV on average (70% of their mean size), and too low in 16. Against seven measured activation energies of eliminations from silanes, halodisilanes and germanes in the gas, r²SCAN+rVV10 with zero-point terms was off by 0.18 eV on average (8%), and missed our mark on the changes between like reactions (0.28 eV off, or about 100% of their mean size). On those molecules ωB97M-V (7%) and CCSD(T) (5%) met our marks. The highest step of one atom's removal didn't predict the measured activation energies of eight whole etches of Si and SiO₂, and missed our mark. Three of those, all by halogens or their atoms, had a stage for which no path to a stable product was found, and the other five were off by 0.8 eV on average (about 80%). These checks, and any counts of repeated searches, are from calculations in our DFT code, another code. The quickest 26 of 28 steps that were searched afresh in both codes had the same sort of outcome, though in one a search found only a part of the path. Their r²SCAN+rVV10 barriers and other energies differed by a mean 0.018 eV (under 2%), and by at most 0.05 eV but for two reaction energies (0.13 and 0.28 eV), whose searches probably found different products. The other 2 weren't compared. RPBE has no dispersion term, so can put a state that dispersion binds, as it does a large adsorbed molecule, far too high. The methods' agreement is therefore also counted without it. A value “on a cluster” is a hybrid's on the slab, corrected to the named method on a cluster that is cut from it, and so isn't independent of that hybrid's."], "members": [{"member": "0, (*Ge)(*GeH)(*Si)Si(OH), bond to *Ge (a back bond)", "note": "Its own record lists a doubt. It's to the lowest product found. The path's own is -0.22 eV in r²SCAN+rVV10.", "r²SCAN+rVV10": -0.28, "HSE06-D3(BJ)": -0.1, "rev-vdW-DF2": -0.14, "RPBE": 0.33}, {"member": "0, (*Ge)(*GeH)(*Si)Si(OH), bond to *GeH (a dimer bond)", "note": "Its own record lists a doubt.", "r²SCAN+rVV10": -1.06, "HSE06-D3(BJ)": -0.92, "rev-vdW-DF2": -0.91, "RPBE": -0.38, "ωB97M-V on a cluster": -1.1}, {"member": "0, (*Ge)(*GeH)(*Si)Si(OH), bond to *Si (a back bond)", "note": "Its own record lists a doubt. It's to the lowest product found. The path's own is -0.52 eV in r²SCAN+rVV10.", "r²SCAN+rVV10": -0.58, "HSE06-D3(BJ)": -0.38, "rev-vdW-DF2": -0.48, "RPBE": -0.03}, {"member": "1, (*Ge)(*Si)Si(OH)₂, bond to *Ge (a back bond)", "note": "Its own record lists a doubt.", "r²SCAN+rVV10": -0.7, "HSE06-D3(BJ)": -0.53, "rev-vdW-DF2": -0.52, "RPBE": -0.06, "ωB97M-V on a cluster": -0.72}, {"member": "1, (*Ge)(*Si)Si(OH)₂, bond to *Si (a back bond)", "note": "Its own record lists a doubt. On its path the second molecule reacts by itself, and relays no proton, and the first only takes its place afterwards. It's to the lowest product found. The path's own is -0.88 eV in r²SCAN+rVV10.", "r²SCAN+rVV10": -0.96, "HSE06-D3(BJ)": -0.79, "rev-vdW-DF2": -0.82, "RPBE": -0.41}, {"member": "2, (*Si)Si(OH)₃, bond to *Si (a back bond)", "note": "Its own record lists a doubt. Earlier steps left its group in a pit, and the value includes the relief of any strain there.", "r²SCAN+rVV10": -1.14, "CCSD(T) on a cluster": -1.14, "HSE06-D3(BJ)": -0.92, "rev-vdW-DF2": -0.98, "RPBE": -1.7, "ωB97M-V on a cluster": -1.14}], "agreement": {"margin": 0.03, "all methods but RPBE and ωB97M-V on a cluster and CCSD(T) on a cluster": {"on_each_member's_sign": {"agree": 6, "disagree": 0}, "on_each_pair's_order": {"agree": 14, "disagree": 0, "too_close_to_tell": 1}}, "all methods": {"on_each_member's_sign": {"agree": 4, "disagree": 1, "too_close_to_tell": 1}, "on_each_pair's_order": {"agree": 12, "disagree": 0, "too_close_to_tell": 3}}, "HSE06-D3(BJ) against r²SCAN+rVV10": {"on_each_member's_sign": {"agree": 6, "disagree": 0}, "on_each_pair's_order": {"agree": 14, "disagree": 0, "too_close_to_tell": 1}, "mean_difference": 0.18, "mean_absolute_difference_as_percent_of_the_mean_size": 22.9, "mean_absolute_difference_in_changes_between_members_as_percent_of_their_mean_size": 8.3}, "rev-vdW-DF2 against r²SCAN+rVV10": {"on_each_member's_sign": {"agree": 6, "disagree": 0}, "on_each_pair's_order": {"agree": 15, "disagree": 0}, "mean_difference": 0.145, "mean_absolute_difference_as_percent_of_the_mean_size": 18.4, "mean_absolute_difference_in_changes_between_members_as_percent_of_their_mean_size": 7.8}, "RPBE against r²SCAN+rVV10": {"on_each_member's_sign": {"agree": 4, "disagree": 1, "too_close_to_tell": 1}, "on_each_pair's_order": {"agree": 13, "disagree": 0, "too_close_to_tell": 2}, "mean_difference": 0.412, "mean_absolute_difference_as_percent_of_the_mean_size": 76.1, "mean_absolute_difference_in_changes_between_members_as_percent_of_their_mean_size": 108.8}, "ωB97M-V on a cluster against r²SCAN+rVV10": {"on_each_member's_sign": {"agree": 3, "disagree": 0}, "on_each_pair's_order": {"agree": 3, "disagree": 0}, "mean_difference": -0.02, "mean_absolute_difference_as_percent_of_the_mean_size": 2.1, "mean_absolute_difference_in_changes_between_members_as_percent_of_their_mean_size": 9.1}}}]}